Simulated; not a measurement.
{"formula": "Zr3C2As", "space_group": "P6_3/mmc", "property": "relaxed structure and formation energy", "method": {"name": "r²SCAN", "program": "dft", "known_error": "On alloys and other crystals with few anions or none in our tests, it missed measured formation enthalpies by 0.05 eV per atom and volumes by 1.5% on average. Its competing phases and elements may have used any of our builds. Put on one zero, their energies agreed within 0.13 meV per atom in nine of ten, but about one magnetic run in fifty ended in another state."}, "notes": ["A learned potential took the relaxation's first steps, and DFT finished it. No distortion of lower symmetry was looked for, except any that an order of spins or orbitals brings, so the crystal may be unstable against one.", "The hull is built from a list of measured and predicted phases of these elements, in the same method. Most of those were relaxed by a learned potential and then loosely by DFT, which in a few left the potential's cell as it was.", "In our tests the cohesive energies of 22 transition metals missed by 0.4 eV per atom on average, and a compound carries its elements' errors in proportion.", "The states at the Fermi level are averaged over about 0.1 eV.", "A label such as Zr1 counts that element's sites, in the structure's order.", "Our list of phases has no other structure of this formula, so none was compared."], "structure": {"cell": {"a": 3.437, "c": 17.953}, "sites": [["Zr", "2a", 0, 0, 0], ["Zr", "4f", "1/3", "2/3", 0.1437], ["C", "4f", "1/3", "2/3", 0.5773], ["As", "2b", 0, 0, 0.25]], "relaxed_in": "r²SCAN", "before_relaxation": {"source": "a calculated one from the Open Quantum Materials Database", "space_group": "P6_3/mmc", "cell": {"a": 3.43, "c": 18.151}, "sites": [["Zr", "2a", 0, 0, 0], ["Zr", "4f", "1/3", "2/3", 0.1424], ["C", "4f", "1/3", "2/3", 0.5766], ["As", "2b", 0, 0, 0.25]]}}, "values": {"formation_energy_eV_per_atom": -1.108, "energy_above_hull_meV_per_atom": 4, "cohesive_energy_eV_per_atom": 6.97, "band_gap_eV": 0.0, "states_at_fermi_level_per_eV_per_atom": 0.33, "unenhanced_sommerfeld_coefficient_mJ_per_K2_per_mol_of_atoms": 0.77, "density_g_per_cm3": 6.74, "volume_Å3_per_atom": 15.31, "magnetic_order": "none", "dimensions_of_bonding": 3, "is_polar": false, "nearest_neighbours_Å": {"Zr–C": 2.32, "Zr–As": 2.75}, "neighbours": {"Zr1": "6 C at 2.42 Å and 12 Zr (6 at 3.25 and 6 at 3.44 Å) [ZrC₆ octahedron]", "Zr2": "3 C at 2.32 Å, 3 As at 2.75 Å and 9 Zr (3 at 3.25 and 6 at 3.44 Å) [ZrC₃As₃ octahedron, angles 77 to 96°]", "C": "6 Zr (3 at 2.32 and 3 at 2.42 Å)", "As": "6 Zr at 2.75 Å"}, "lowest_mixture_of_other_formulas": [{"formula": "ZrC", "space_group": "Fm-3m", "share_of_atoms": 0.667, "formation_energy_eV_per_atom": -1.003, "structure_is_from": "the Materials Project"}, {"formula": "ZrAs", "space_group": "P6_3/mmc", "share_of_atoms": 0.333, "formation_energy_eV_per_atom": -1.332, "structure_is_from": "the Materials Project"}], "energy_above_that_mixture_meV_per_atom": 4}, "notes_on_the_results": {"notes": ["Through its 6 C, Zr1 shares edges with 12 Zr, and corners with 6 Zr (Zr–C–Zr 176°). Through its 3 C and 3 As, Zr2 shares a face with 1 Zr, edges with 9 Zr, and corners with 9 Zr (Zr–C/As–Zr 138 to 176°).", "The formation energy is relative to ω-Zr (lower in r²SCAN than its usual form), graphite and black As (not its usual form).", "The relaxed crystal is itself among the listed phases, one from OQMD.", "No lower state came from starting with parallel spins."]}, "run_times": {"relaxation_and_ground_state": ["The learned potential PET-MAD, first guess at the structure, which DFT may not use (12 atoms): 22 s on 4 vCPUs (AMD EPYC).", "r²SCAN single point, 5 runs (12 atoms): from 7 s (200 k-points, light settings) to 15 s (200 k-points, spin-polarised, light settings) on 4 vCPUs, summing to 60 s.", "r²SCAN relaxation, 2 runs (12 atoms): 8 s (242 k-points, 5 steps) and 8 s (588 k-points, 4 steps) on 16 vCPUs (AMD EPYC).", "r²SCAN single point with band energies (12 atoms, 432 k-points, bands at 135 k-points): 10 s on 16 vCPUs (AMD EPYC).", "Together these used 12 vCPU-minutes."]}}